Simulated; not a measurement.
{"formula": "Tl3Pu2HfSe6", "space_group": "C2/m", "property": "plasma frequency and Fermi velocity", "method": {"name": "r²SCAN+rVV10", "program": "The DFT code and BoltzTraP2 26.3.1", "known_error": "In our tests on 28 metals, its plasma frequencies missed the measured ones by 13% in the median and were mostly too high, most of all in the magnets Fe and FeSn, at 1.7 and 2.6 times the measured."}, "notes": ["BoltzTraP2 interpolated the bands from 504 irreducible k-points. The sums over the Fermi surface are at 300 K, without spin–orbit coupling. The plasma frequency is Drude's, unscreened. All electrons are taken to have one mean free path λ, which isn't calculated. Correlations that make electrons heavier are left out.", "In reality an actinide's 5f bands are much changed by spin–orbit coupling and by correlation, which are left out, so these figures are only a rough guide wherever those bands reach the Fermi level.", "These are the figures of the magnetic order that is given, and can change much with that order.", "The remaining notes are on the crystal's structure and ground state.", "A partly filled 5f shell has several states in r²SCAN, and a calculation can end in one that is up to 0.1 eV per atom above the lowest, with another gap and another ranking of the magnetic orders. In our tests, r²SCAN's volumes for metals with moments on plutonium ran from 6% too small to 10% too large.", "The ground state's moments on plutonium are the spins alone, without the orbital moments that spin–orbit coupling brings. The real moments on plutonium, and their order, may be quite different, and in many such metals they vanish.", "DFT can miss strong correlation in the 5f bands of plutonium, so the real states at the Fermi level may be quite different.", "r²SCAN+rVV10 can give a metal moments that are too large, or that the real one lacks, and can choose the wrong order."], "caution": "The crystal's structure or ground state is in some doubt; see the notes after the results.", "structure": {"cell": {"a": 7.168, "b": 12.445, "c": 7.993, "beta": 107.4}, "sites": [["Tl", "2a", 0, 0, 0], ["Tl", "4g", 0, 0.3263, 0], ["Pu", "4h", 0, 0.1651, 0.5], ["Hf", "2d", 0, 0.5, 0.5], ["Se", "4i", 0.263, 0, 0.7115], ["Se", "8j", 0.2214, 0.3462, 0.7024]], "relaxed_in": "r²SCAN+rVV10", "starting_structure": "a calculated one from the Alexandria database"}, "values": {"plasma_frequency_eV": 0.69, "rms_fermi_velocity_1e5_m_per_s": 0.91, "resistivity_times_mean_free_path_1e-16_ohm_m2": 107, "lowest_plasma_frequency_eV": 0.27, "highest_plasma_frequency_eV": 1.03, "resistivity_times_mean_free_path_along_best_axis_1e-16_ohm_m2": 52.1, "resistivity_times_mean_free_path_along_worst_axis_1e-16_ohm_m2": 486, "spin_polarisation_of_current_percent": 100}, "ground_state": {"method": "r²SCAN+rVV10", "program": "dft", "energy_above_hull_meV_per_atom": 31, "magnetic_order": "ferromagnetic", "kind_of_order_is_decided_in_this_method": false}, "notes_on_the_results": {"notes": ["The plasma frequency is 1.03 eV along a, 0.53 along b and 0.27 normal to the ab plane, with a root mean square of 0.69.", "The resistivity times λ is 52.1 × 10⁻¹⁶ Ω m² along a, 145 along b and 486 normal to the ab plane, with a harmonic mean of 107.", "The mean plasma frequency is 0.69 eV for the majority spin and 0.00 eV for the minority spin, which add in squares. In these sums the two spins have 0.62 and 0.00 states per eV and atom. With one relaxation time, the current's spin polarisation is 100%, in favour of the majority spin.", "The remaining notes are on the crystal's structure and ground state.", "The magnetic order is undecided, since the lowest states are too close to rank with confidence."]}, "run_times": {"this_property": ["r²SCAN+rVV10 single point with band energies, 5 runs (12 atoms, 294 k-points, spin-polarised): from 4.2 min (bands at 504 k-points) to 8.7 min (bands at 320 k-points) on 32 vCPUs, summing to 33 min.", "BoltzTraP2, band interpolation and Boltzmann transport, 3 runs (12 atoms, 9 bands): from 3 s (185 irreducible k-points) to 7 s (504 irreducible k-points) on 4 vCPUs, summing to 16 s.", "Together these used 18 vCPU-hours."]}}